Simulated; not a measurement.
{"formula": "HfPdPtAl", "space_group": "F-43m", "property": "Bader charges", "method": {"name": "r²SCAN, with Bader's analysis of the density", "program": "our DFT code", "known_error": "In our tests on over 100 crystals, our DFT code's and VASP's mean charges of an element differed by 0.01 e in the median, and by about 0.3 e at most, in perchlorates, where our DFT code's match a calculation with all the electrons."}, "notes": ["A Bader charge is not an oxidation state: in a salt it's usually smaller, and in an alloy it also counts how the atoms share the space.", "Our own script averages the atoms' charges, and gives any maximum of the density on a bond between two like atoms of a non-metal or metalloid to those atoms.", "Electrons between the atoms, as in an electride, count as an atom's unless the density has a maximum there.", "The values leave out spin–orbit coupling."], "structure": {"cell": {"a": 6.397}, "sites": [["Hf", "4a", 0, 0, 0], ["Pd", "4c", 0.25, 0.25, 0.25], ["Pt", "4d", 0.75, 0.75, 0.75], ["Al", "4b", 0.5, 0.5, 0.5]], "relaxed_in": "r²SCAN", "starting_structure": "a calculated one from the Open Quantum Materials Database"}, "values": {"mean_charges_e": {"Hf": 1.85, "Pd": -1.18, "Pt": -2.21, "Al": 1.54}, "mean_basin_volumes_Å3": {"Hf": 12.3, "Pd": 19.7, "Pt": 25.1, "Al": 8.3}}, "ground_state": {"method": "r²SCAN", "program": "our DFT code", "energy_above_hull_meV_per_atom": 81, "magnetic_order": "none"}, "run_times": {"this_property": ["Our DFT code, r²SCAN single point with Bader charges (4 atoms, 15×15×15 k-mesh): 14 s on 4 vCPUs (AMD EPYC)."]}}